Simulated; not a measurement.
{"step": "SiCl2* → SiCl* + Cl*", "face": "IrSi(011)", "about": "Part of a network of reactions for the thermal atomic layer deposition of IrSi on itself. The slab was cut from the crystal at rev-vdW-DF2's lattice (a = 5.556, b = 3.295, c = 6.265 Å), and is 7.4 Å thick, with its lowest 50% of atoms held and Si outermost. In rev-vdW-DF2 it had the lowest surface energy, by only 1 to 3%, of 38 endings of 9 low-index faces that aren't polar, each in its smallest cell, at chemical potentials midway between those of the film's equilibria with its two neighbouring solids. In rev-vdW-DF2's tests of this slab with Cl, CO and an adatom, a finer k-mesh than the energies' moved an energy of adsorption by up to 0.03 eV (1.6%), and more held layers by 0.07 eV (4.1%), where the percentages are of those energies' mean size.", "method": "Plane-wave PAW DFT in our DFT code. rev-vdW-DF2 made the structures and vibrations, from starts that learned potentials proposed, and r²SCAN+rVV10, optB88-vdW and RPBE are single points on those structures. optB88-vdW is close kin to rev-vdW-DF2, so their agreement shows little, and RPBE has no dispersion, so it binds large fragments too weakly. A star marks what is adsorbed. Each fragment is alone in its cell on a clean face, where a film that grows is crowded and rough. Energies are electronic, with no zero-point energy unless they say so. The slab is Ir48Si48, with its lowest 48 atoms held, in a cell of 1.57 nm² by 22.5 Å, with a dipole correction. Its k-mesh is 2×2 shifted for structures and 2×2 shifted for energies, which are extrapolated from a Gaussian smearing of 0.2 eV. Each energy had a search for lower electronic states. rev-vdW-DF2's also tested for a magnet, and the other methods have spin only where it found one. Wavenumbers are with the slab held still, so by the reduced mass the stretch of a bond to one of its atoms is too low, by up to about half where that atom is much the lighter. Reactants and products are each at their lowest found, and apart, from runs that aren't among those timed here. Free molecules and solids were relaxed in rev-vdW-DF2 too, in cells and meshes of their own, and each method has one cutoff for them and the slab. Atoms count as bonded within 1.22 times the sum of their covalent radii plus 0.1 Å, and hollows of different stacking aren't told apart.", "search": "The learned potential PET-MAD began 18 scans and 40 guesses with the bonds half made, and refined the lowest, which it also tried at 24 other places. Another learned potential climbed from 32 copies of the lowest tops. DFT tried 3 of the lowest paths, and a lower one may exist. Moves between sites and conformers are taken to be faster than the step. One calculator jumped between all these structures, which is the likely cause of any warning on its trajectory's energy.", "known_errors": ["Against 15 barriers of small molecules on Ru, Rh, Ir and NiAl, derived from measurements (three are those of functionals that match molecular beams, one of them RPBE), the mean absolute error was 0.41 eV (46% of the mean size) in rev-vdW-DF2, 0.50 (55%) in r²SCAN+rVV10, 0.35 (39%) in optB88-vdW and 0.16 (18%) in RPBE. On average rev-vdW-DF2 put the 7 from the gas 0.56 eV (77%) too low, the 5 splittings on the surface 0.29 eV (31%) too low and the 3 recombinations 0.28 eV (22%) too high. In rev-vdW-DF2, 29 differences between them of over 0.2 eV (0.87 on average) were 58% off, and 86% had the right sign. So rev-vdW-DF2 missed our pass mark (0.2 eV and 25%, with differences under 50% off and 85% right in sign). RPBE met it. Trends between faces are barely tested. No measured case had a halogen, a precursor or a large ligand, or was on Mo or a silicide.", "A random 162 steps were searched again on PET-MAD alone, about three times as hard and from another seed. In rev-vdW-DF2 its top was over 0.1 eV lower (about 14% of a typical barrier) in 24, and that much higher in 11. Only 10 of the lower ones were converged saddles that lead to the products, and those were at most 0.5 eV lower.", "As a test of the program alone, VASP made r²SCAN+rVV10 single points on the same structures for 1099 steps of smaller fragments without spin. Its barriers differed from our DFT code's by a mean 0.004 eV (0.6% of their mean size), and by at most 0.03."], "outcome": "The top is a saddle that was converged on DFT's forces, with a negative curvature along its mode. DFT relaxations from its two sides gave the structures before and after it. Those could stop at 0.05 eV/Å, so either may be a shelf and no true minimum.", "top_above_the_reactants_eV": {"rev-vdW-DF2": 0.36, "r²SCAN+rVV10": 0.39, "optB88-vdW": 0.38, "RPBE": 0.28, "range": "0.11 eV, 31% of their mean size (0.03 eV without RPBE)"}, "top_above_the_free_molecule_eV": {"rev-vdW-DF2": -2.68, "r²SCAN+rVV10": -3.16, "optB88-vdW": -2.59, "RPBE": -1.97, "range": "1.19 eV, 46% of their mean size (0.57 eV without RPBE)", "signs": "agree"}, "reaction_energy_eV": {"rev-vdW-DF2": -0.03, "r²SCAN+rVV10": -0.03, "optB88-vdW": 0.01, "RPBE": -0.24, "range": "0.25 eV, of values near zero (0.04 eV without RPBE)", "signs": "too near zero to tell"}, "rates": {"about": "By transition-state theory, at kT/h over the highest in free energy of the top and the two sides, with no tunnelling, diffusion or count of equivalent paths. Where two fragments meet, a constant is per site, and is to be multiplied by both coverages. The adsorbate's atoms vibrate harmonically on a rigid slab, with imaginary modes and those under 50 cm⁻¹ raised to that, which understates the entropy of what is loosely bound.", "°C": [200, 300, 400], "forward": {"rev-vdW-DF2_zero_point_change_to_the_top_eV": -0.02, "rev-vdW-DF2_prefactor_over_the_top_at_300_°C_per_s": "5.6e+12", "log10_rate_constant_per_s": {"rev-vdW-DF2": [9.1, 9.8, 10.2], "r²SCAN+rVV10": [8.7, 9.4, 10.0], "optB88-vdW": [8.9, 9.6, 10.1], "RPBE": [9.9, 10.4, 10.8], "range": [1.2, 1.0, 0.8], "range_without_RPBE": [0.4, 0.4, 0.2]}}, "backward": {"rev-vdW-DF2_zero_point_change_to_the_top_eV": 0.0, "rev-vdW-DF2_prefactor_over_the_top_at_300_°C_per_s": "3.8e+12", "log10_rate_constant_per_s": {"rev-vdW-DF2": [8.5, 9.2, 9.7], "r²SCAN+rVV10": [8.1, 8.9, 9.5], "optB88-vdW": [8.7, 9.4, 9.9], "RPBE": [7.1, 8.0, 8.7], "range": [1.6, 1.4, 1.2], "range_without_RPBE": [0.6, 0.5, 0.4]}}, "from_the_gas": {"about": "Of an ideal gas that is trapped at every collision, and then either leaves or takes this step, on 15 sites a nm².", "collisions_per_site_and_s_at_10_Pa": [8100.0, 7400.0, 6800.0], "log10_chance_per_collision": {"rev-vdW-DF2": [0.0, 0.0, 0.0], "r²SCAN+rVV10": [0.0, 0.0, 0.0], "optB88-vdW": [0.0, 0.0, 0.0], "RPBE": [0.0, 0.0, 0.0], "range": [0.0, 0.0, 0.0], "range_without_RPBE": [0.0, 0.0, 0.0]}}}, "in_rev-vdW-DF2": {"apart": {"SiCl2*": "Si to 2 Ir", "Cl*": "Cl to 1 Si", "SiCl*": "Si to 3 Ir and 2 Si"}, "along_the_path": {"before": {"eV_against_the_top_on_the_structures_mesh": -0.34, "parting_Si2–Cl3_Å": 2.25, "bonded": "Si to 2 Ir; Cl to 1 Si"}, "top": {"eV_against_the_top_on_the_structures_mesh": 0.0, "parting_Si2–Cl3_Å": 3.6, "bonded": "Si to 2 Ir and 1 Si; Cl to 1 Si"}, "after": {"eV_against_the_top_on_the_structures_mesh": -0.44, "parting_Si2–Cl3_Å": 4.14, "bonded": "Si to 3 Ir and 2 Si; Cl to 1 Si"}}, "at_the_top": {"bonds_to_the_slab_Å": {"Si2–Ir(s)": [2.25, 2.31], "Si2–Si(s)": [2.92], "Cl3–Si(s)": [2.11]}, "own_bonds_Å": {"Cl1–Si2": 2.04}, "bader_charge_e": 0.22, "bader_charges_e": {"Cl1": -0.71, "Si2": 1.67, "Cl3": -0.74}, "work_function_eV": {"clean": 4.95, "with_it": 5.02}, "d_band_centre_of_the_bonded_atoms_when_clean_eV": -2.11, "largest_move_of_a_slab_atom_Å": 0.24, "wavenumbers_cm-1": "126i 46 64 71 98 218 291 314 611", "structure_Å": "Cl1 0.00 0.00 3.03; Si2 -0.31 -0.52 1.07; Cl3 -3.55 -1.50 2.32; Si(s) 0.64 0.14 -1.60; Ir(s) -1.67 -0.20 -0.70; Ir(s) 0.38 -2.14 -0.42; Si(s) -3.64 -1.40 0.22"}}, "notes": ["No barrier was sought between the gas and its adsorbed state."], "run_times": ["a search for a fragment's poses with the learned potential PET-MAD (99 atoms): 615 s on 16 vCPUs (Intel Xeon).", "a search for a step's saddles with the learned potential PET-MAD (99 atoms): 758 s on 16 vCPUs (AMD EPYC).", "rev-vdW-DF2 search for a saddle and its ends in our DFT code, with the learned potential PET-MAD choosing the steps (99 atoms): 1,836 s on 16 vCPUs (Intel Xeon).", "rev-vdW-DF2 relaxation of a slab in our DFT code (96 atoms): 55 s on 16 vCPUs (AMD EPYC).", "rev-vdW-DF2 single point on a slab in our DFT code, with a search for lower electronic states, 3 runs (96 to 99 atoms): 24 to 241 s each on 16 vCPUs (AMD EPYC).", "r²SCAN+rVV10 single point on a slab in our DFT code, with a search for lower electronic states, 2 runs (96 to 99 atoms): 126 to 179 s each on 16 vCPUs (AMD EPYC, Intel Xeon).", "optB88-vdW single point on a slab in our DFT code, with a search for lower electronic states, 2 runs (96 to 99 atoms): 24 to 150 s each on 16 vCPUs (AMD EPYC, Intel Xeon).", "RPBE single point on a slab in our DFT code, with a search for lower electronic states, 2 runs (96 to 99 atoms): 22 to 62 s each on 16 vCPUs (AMD EPYC, Intel Xeon).", "searches for saddles and their ends with a learned potential, and not DFT (99 atoms): 9 s on one shared H100.", "rev-vdW-DF2 force constants of an adsorbate by finite differences in our DFT code (99 atoms): 279 s on 16 vCPUs (AMD EPYC)."]}